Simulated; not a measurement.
{"formula": "Y3MgAu4", "space_group": "R-3m", "property": "Mössbauer parameters", "of": {"nucleus": "197Au"}, "method": {"name": "r²SCAN", "program": "dft", "known_error": "Those of linear gold(I) were 11 to 38% too small, and those of square-planar gold(III) up to 1.9 mm/s off, most of all where the measured one is near zero."}, "notes": ["Spin–orbit coupling is left out, which can move the gradients at and beside Au. In our tests it moved some heavy elements' by next to nothing, and Bi's in Bi₂Se₃ by over half.", "The line was fitted to shifts from −1.47 to +2.45 mm/s, so one outside that range may be further off."], "caution": "Some of these results are doubtful; see the notes after them.", "values": {"sites": {"Au1": {"isomer_shift_mm_per_s": null, "quadrupole_splitting_mm_per_s": 0.36, "Vzz_1e21_V_per_m2": 3.37, "asymmetry": 0, "Vzz_axis": "along c (towards a neighbouring Y)"}, "Au2": {"isomer_shift_mm_per_s": null, "quadrupole_splitting_mm_per_s": -0.41, "Vzz_1e21_V_per_m2": -3.87, "asymmetry": 0, "Vzz_axis": "along c (along its bonds to Mg and Y)"}}}, "structure": {"cell": {"a": 4.98, "c": 24.512}, "sites": [["Y", "3a", 0, 0, 0], ["Y", "6c", 0, 0, 0.2442], ["Mg", "3b", 0, 0, 0.5], ["Au", "6c", 0, 0, 0.1225], ["Au", "6c", 0, 0, 0.3719]], "relaxed_in": "r²SCAN", "starting_structure": "a calculated one from the Alexandria database"}, "ground_state": {"method": "r²SCAN", "program": "dft", "energy_above_hull_meV_per_atom": 27, "magnetic_order": "none"}, "notes_on_the_results": {"notes": ["The parameters are for atoms at rest. Velocities are for the γ ray of 77.3 keV. The splitting has the sign of eQVzz, for the ground level's tabulated quadrupole moment Q of +547 mb (Stone, IAEA, INDC(NDS)-0833, 2021). A site's number counts its element's sites in the structure's order.", "At Au1 the isomer shift comes out as +6.27 mm/s.", "At Au1, a coarser mesh of k-points changes the quadrupole splitting by 0.03 mm/s.", "At Au2 the isomer shift comes out as +5.90 mm/s.", "By Löwdin's projections in the DFT code, Au1's d orbitals hold 9.64 electrons, and dxy + dx²−y² − (dxz + dyz)/2 − dz² is +0.02, with z along the axis of Vzz; Au2's d orbitals hold 9.63 electrons, and dxy + dx²−y² − (dxz + dyz)/2 − dz² is −0.01, with z along the axis of Vzz. These counts move charge from anions to cations, so they compare only between sites with like neighbours, and to about 0.03 electron. A positive imbalance makes Vzz more positive, but uneven p orbitals, which aren't counted, often outweigh it.", "The isomer shift is against a source in Pt, from the density at the nucleus by a straight line that is fitted to the measured shifts of 12 sites. It misses those by nearly a fifth of their range, so the shift isn't given as a value."]}, "run_times": {"this_property": ["r²SCAN single point with electric field gradients (8 atoms, 2,704 k-points): 68 s on 4 vCPUs (Intel Xeon).", "r²SCAN single point with electric field gradients on a coarser k-mesh as a check (8 atoms, 1,323 k-points): 87 s on 4 vCPUs (Intel Xeon).", "r²SCAN single point (8 atoms, 500 k-points): 16 s on 4 vCPUs (AMD EPYC).", "Together these used 11 vCPU-minutes."]}}